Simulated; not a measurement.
{"formula": "CaEuV2O6", "space_group": "Pmn2_1", "property": "magnetic ground state among collinear orders", "method": {"name": "r²SCAN+U (U = 1 eV on V)", "program": "dft", "known_error": "On oxides and halides with a U in our tests, it told rightly whether a magnet has a net moment or is an antiferromagnet in 158 of 184, missed measured ordered moments by 0.3 μB on average, and gave an order to 10 of 11 that really have none. Its competing phases and elements may have used any of our builds. Put on one zero, their energies agreed within 0.13 meV per atom in nine of ten, but about one magnetic run in fifty ended in another state."}, "notes": ["The moments are spins alone, and a site's is that within a sphere whose radius is about 0.4 of its atom's shortest bond.", "A label such as O3 counts that element's sites, in the structure's order.", "The polarisation is averaged over about 0.1 eV.", "Moments that are too large can reverse the polarisation's sign, as they do in iron.", "Eu's filled 4f levels lie too high, and can add states of one spin at the Fermi level, so the polarisation may be far too large.", "r²SCAN puts Eu's filled 4f levels too high, which narrows the gap of a compound of divalent Eu or closes it, and its volume can be 5% too small. It also binds trivalent Eu too weakly, by about 0.6 eV for each Eu atom beyond its usual error, in our test against measurement."], "caution": "Some of these results are doubtful; see the notes after them.", "values": {"magnetic_order": "ferrimagnetic", "kind_of_order_is_decided_in_this_method": false, "net_moment_μB_per_formula_unit": 6.54, "magnetisation_T": 0.69, "site_moments_μB": {"Eu": 6.32, "V": [0.99, -0.93], "O3": [0.03, -0.03], "O4": [0.03, -0.03]}, "spin_polarisation_at_fermi_level_percent": 81, "list_of_orders": [{"order": "the ground state's order (spins opposed in none of the V–V pairs at 3.79 Å, all at 3.86 Å, all at 3.88 Å, none of the Eu–Eu pairs at 5.26 Å and half of the Eu–V pairs at 3.18 Å)", "energy_meV_per_magnetic_atom": -11.5}, {"order": "spins opposed in none of the V–V pairs at 3.79 Å, all at 3.86 Å, all at 3.88 Å, all of the Eu–Eu pairs at 5.26 Å and half of the Eu–V pairs at 3.18 Å", "energy_meV_per_magnetic_atom": -10.8}, {"order": "parallel spins", "energy_meV_per_magnetic_atom": 0}, {"order": "Eu opposed to V (spins opposed in none of the V–V pairs at 3.79 Å, none at 3.86 Å, none at 3.88 Å, none of the Eu–Eu pairs at 5.26 Å and all of the Eu–V pairs at 3.18 Å)", "energy_meV_per_magnetic_atom": 17.7}, {"order": "spins opposed in all of the V–V pairs at 3.79 Å, all at 3.86 Å, all at 3.88 Å, none of the Eu–Eu pairs at 5.26 Å and half of the Eu–V pairs at 3.18 Å", "energy_meV_per_magnetic_atom": 28}]}, "structure": {"cell": {"a": 7.732, "b": 5.387, "c": 5.331}, "sites": [["Ca", "2a", 0, 0.2119, 0], ["Eu", "2a", 0, 0.7191, 0.4935], ["V", "4b", 0.2495, 0.25, 0.4962], ["O", "2a", 0, 0.2605, 0.5635], ["O", "2a", 0, 0.7642, 0.9345], ["O", "4b", 0.2168, 0.4543, 0.2133], ["O", "4b", 0.2194, 0.9572, 0.276]], "relaxed_in": "r²SCAN+U (U = 1 eV on V)", "starting_structure": "a guess, made by putting other elements into another crystal's structure, and relaxing or resizing it with learned potentials"}, "ground_state": {"method": "r²SCAN+U", "program": "dft", "energy_above_hull_meV_per_atom": 0}, "notes_on_the_results": {"notes": ["By their coarse meshes of k-points, the list's energies can be several meV off.", "Learned potentials relaxed some other structures of this formula and put them higher, and DFT didn't calculate them, so one may still be lower.", "Its Eu has a moment of about 6 μB, which marks it as trivalent, or nearly so. The real trivalent ion has no moment in its ground state, since its orbital moment, which is left out here, cancels its spin. r²SCAN+U also puts its one empty majority-spin 4f level at or just above the Fermi level, which closes any real gap or makes it far too narrow.", "The magnetic order is undecided, since the lowest states are too close to rank with confidence. One of them has opposed spins and no net moment, and the values are for another. V spins are parallel out to 3.79 Å, and opposed in all of the V–V pairs at 3.86 Å and in all at 3.87 Å. The pairs of V spins that O bridges at over 140° are V–O–V at 3.79 Å (157 to 158°), all parallel; and V–O–V at 3.86 Å (159°) and 3.87 Å (160°), all opposed.", "This is the lowest state found from 18 collinear starts. The list's distances and energies, per Eu or V atom, are from rougher runs with fewer k-points, on the structure relaxed from parallel spins. With the two compared states relaxed and with the full k-points, this state lies 13.4 meV per Eu or V atom below parallel spins. The list leaves out further states, from +9.8 up.", "In its magnetic order, a distortion shifts atoms by up to 0.01 Å, which is averaged out in the structure that is given. Before that averaging, Eu has 10 O at 2.36 to 2.99 Å.", "The electrons with a U may settle in several states, and this is the lowest that a search found in this cell.", "The crystal comes out as a metal with its U, which suits insulators: a U favours moments, and an order of charges or orbitals that would open a gap can be missed."]}}